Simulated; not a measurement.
{"formula": "RbCrSnCl6", "space_group": "P312", "property": "orbital make-up of the electronic states", "method": {"name": "r²SCAN+U+rVV10 (U = 1 eV on Cr), with Löwdin's projections of the states", "program": "our DFT code", "known_error": "In our tests on eleven compounds of Cr to Ni, VASP's U, which acts on other orbitals than our DFT code's, gave the d states 1 to 9 points more of the valence edge, in one made the lowest empty state another band's, and moved the d states' centre up by up to 0.4 eV and the anion's p down by up to 0.6 in the five where those were compared, while another choice of orbitals often changes a share by 10 to 60% of itself."}, "notes": ["Our DFT code projects the states on free atoms' orbitals, made orthogonal by Löwdin's method, and our own script averages over energy, so counts and shares are approximate.", "A shell's centre is the mean energy of the middle 80% of its filled states, over all its element's atoms, and its marks are the means around their 10% and 90% points. Its count includes its share of the bonds, so a formally empty shell has one too.", "Energies are from the valence-band top, and states are counted down to −17 eV. A shell may have gaps between its marks, so its centre is a mean and needn't be a level. Weight in a distant band can pull a mark far out, and the centre too.", "The U lowers the filled states of the shell that it acts on and raises the empty ones, so these figures depend on its size.", "The shares of the highest filled and the lowest empty state are means over any states that are degenerate with them. Those within 0.3 eV can differ, since a flatter band nearby can outweigh that state.", "The rest of the states lies in shells that aren't named, such as most elements' outer s, or in no orbital, as between the atoms. Most metals' empty p shells aren't projected on, so their neighbours' counts and shares take in part of that weight.", "These states are calculated without spin–orbit coupling, which would split Rb 4p and Sn 5p.", "The remaining notes are on the crystal's structure and ground state.", "In our tests on five chlorides and bromides, the gap in r²SCAN with a U was up to 1.5 eV too narrow.", "r²SCAN+U+rVV10 can choose the wrong magnetic order, or give one to a crystal that really has none."], "values": {"filled_shells": {"Rb 4p": {"electrons_per_atom": 6.0, "centre_eV": -9.72, "lower_mark_eV": -9.8, "upper_mark_eV": -9.7}, "Cr 3d": {"electrons_per_atom": 4.4, "centre_eV": -2.96, "lower_mark_eV": -5.4, "upper_mark_eV": -1.4}, "Sn 5s": {"electrons_per_atom": 2.0, "centre_eV": -4.38, "lower_mark_eV": -7.0, "upper_mark_eV": 0.0}, "Sn 5p": {"electrons_per_atom": 1.3, "centre_eV": null, "lower_mark_eV": null, "upper_mark_eV": -2.1}, "Cl 3p": {"electrons_per_atom": 5.5, "centre_eV": -2.68, "lower_mark_eV": -4.2, "upper_mark_eV": -1.4}}, "shares_within_0.3_eV_of_the_valence_band_top_percent": {"Cl 3p": 62, "Sn 5s": 30, "Cr 3d": 5, "the rest": 2}, "shares_within_0.3_eV_of_the_conduction_band_bottom_percent": {"Cr 3d": 61, "Cl 3p": 30, "Sn 5p": 2, "the rest": 7}, "shares_of_the_highest_filled_state_percent": {"Cl 3p": 62, "Sn 5s": 30, "Cr 3d": 5, "the rest": 2}, "shares_of_the_lowest_empty_state_percent": {"Cr 3d": 61, "Cl 3p": 28, "Sn 5p": 4, "the rest": 8}}, "structure": {"cell": {"a": 6.868, "c": 6.767}, "sites": [["Rb", "1a", 0, 0, 0], ["Cr", "1d", "1/3", "2/3", 0.5], ["Sn", "1f", "2/3", "1/3", 0.5], ["Cl", "6l", 0.0506, 0.3922, 0.2944]], "relaxed_in": "r²SCAN+U+rVV10 (U = 1 eV on Cr)", "starting_structure": "a calculated one from the Alexandria database"}, "ground_state": {"method": "r²SCAN+U+rVV10", "program": "our DFT code", "energy_above_hull_meV_per_atom": 72, "magnetic_order": "antiferromagnetic"}, "notes_on_the_results": {"notes": ["Part of Sn 5p lies far down, among the s bands, which pull its lower mark down to −15.0 eV, and can pull its centre too, which comes out at −5.02 eV, so neither is given as a value.", "The highest energy at which Rb 4p holds most of the states is −9.66 eV, and the next band begins 3.20 eV above that."]}, "run_times": {"this_property": ["Our DFT code, r²SCAN+U+rVV10 single point with density of states (18 atoms, 5×5×5 k-mesh, 10×10×10 k-mesh for the density of states, spin-polarised): 4.5 min on 16 vCPUs (Intel Xeon)."]}}